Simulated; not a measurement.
{"formula": "Na2In2(HPO4)4·H2O", "space_group": "P-1", "property": "effective masses", "method": {"name": "r²SCAN without spin–orbit coupling or phonons, as the bare bands' conductivity masses, averaged over each edge's carriers at 300 K", "program": "The DFT code and BoltzTraP2 26.3.1", "known_error": "We have no test on bands as narrow as its holes', whose masses depend strongly on the functional, and whose real carriers often hop as small polarons, while in our tests the electrons' masses of 12 semiconductors were 8% off HSE06's."}, "notes": ["A carrier's mass is the harmonic mean over directions.", "The distance to the next band is the least at one k-point, among the states within 0.1 eV of the edge.", "A density-of-states mass gives the effective density of states at 300 K, and can lie under the conductivity mass where a band isn't parabolic.", "Values are capped at 50 mₑ. A heavier mass is only rough, and the interpolation's noise can make it far too light.", "Coordinates of k are in the reciprocal axes of the conventional cell.", "The remaining notes are on the crystal's structure and ground state.", "The gap in r²SCAN is typically 20 to 30% too narrow, by our tests."], "values": {"electron_mass_mₑ": 0.51, "electron_masses_by_direction_mₑ": {"at 18° from [10−1]": 0.47, "at 13° from [101]": 0.49, "at 16° from the normal to the ac plane": 0.57}, "electron_density_of_states_mass_mₑ": 0.5, "effective_density_of_conduction_states_at_300_K_per_cm3": 9e+18, "conduction_bottom_at": "Γ", "distance_to_the_next_conduction_band_eV": 1.3, "hole_mass_mₑ": 11, "hole_masses_by_direction_mₑ": {"at 6° from c": 4.5, "at 27° from [11−1]": 36, "at 20° from the normal to the bc plane": "over 50"}, "hole_density_of_states_mass_mₑ": 10, "effective_density_of_valence_states_at_300_K_per_cm3": 7.9e+20, "valence_top_at": "zone-boundary point k = (0.5, 0.5, 0.5)", "distance_to_the_next_valence_band_eV": 0.06}, "structure": {"cell": {"a": 9.367, "b": 9.247, "c": 9.4, "alpha": 61.36, "beta": 89.85, "gamma": 80.61}, "sites": [["Na", "2i", 0.1894, 0.4834, 0.2979], ["Na", "2i", 0.2592, 0.9194, 0.1803], ["In", "2i", 0.1294, 0.2644, 0.7836], ["In", "2i", 0.3685, 0.7509, 0.7051], ["H", "2i", 0.0461, 0.1096, 0.2935], ["H", "2i", 0.1267, 0.117, 0.5125], ["H", "2i", 0.2175, 0.5501, -0.0116], ["H", "2i", 0.3854, 0.6149, 0.4009], ["H", "2i", 0.4942, 0.0482, 0.2009], ["H", "2i", 0.4531, 0.5964, 0.2569], ["P", "2i", 0.0828, 0.6929, 0.5432], ["P", "2i", 0.0947, 0.8517, 0.909], ["P", "2i", 0.3631, 0.3426, 0.9939], ["P", "2i", 0.3845, 0.1608, 0.5828], ["O", "2i", 0.0456, 0.0646, 0.2171], ["O", "2i", 0.0446, 0.6898, 0.3884], ["O", "2i", 0.0396, 0.1762, 0.435], ["O", "2i", 0.0521, 0.7364, 0.0766], ["O", "2i", 0.0799, 0.5289, 0.6977], ["O", "2i", 0.1605, 0.992, 0.9086], ["O", "2i", 0.1946, 0.7427, 0.8544], ["O", "2i", 0.2266, 0.7543, 0.5285], ["O", "2i", 0.2563, 0.431, 0.0718], ["O", "2i", 0.2719, 0.2898, 0.6007], ["O", "2i", 0.2892, 0.2212, 0.9669], ["O", "2i", 0.3114, 0.0226, 0.5852], ["O", "2i", 0.364, 0.6382, 0.2909], ["O", "2i", 0.4094, 0.4788, 0.8375], ["O", "2i", 0.4508, 0.259, 0.4246], ["O", "2i", 0.4932, 0.2359, 0.1196], ["O", "2i", 0.4929, 0.9245, 0.2718]], "relaxed_in": "r²SCAN", "starting_structure": "a measured one from the Crystallography Open Database"}, "ground_state": {"method": "r²SCAN", "program": "dft", "energy_above_hull_meV_per_atom": 0, "magnetic_order": "none"}, "notes_on_the_results": {"notes": ["Holes, whose edge lies at the zone-boundary point k = (0.5, 0.5, 0.5): 4.48 mₑ at 6° from c, 36.1 at 27° from [11−1] and 95 at 20° from the normal to the bc plane, with a harmonic mean of 11.5. Their density-of-states mass, with all bands and valleys, is 9.99 mₑ. At the edge's own wavevector, the next band lies 0.17 eV lower. Among the states within 0.1 eV of the edge, that vertical distance falls to about 0.06 eV."]}, "run_times": {"this_property": ["r²SCAN single point with band energies, 6 runs (62 atoms, 18 k-points): from 12 s (bands at 1 k-point) to 1.8 min (bands at 320 k-points) on 16 vCPUs (AMD EPYC), summing to 6.3 min.", "BoltzTraP2, band interpolation and Boltzmann transport (62 atoms, 11 bands, 534 irreducible k-points): 7 s on 4 vCPUs (AMD EPYC).", "Together these used 1.7 vCPU-hours."]}}